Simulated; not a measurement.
{"formula": "RuSi", "space_group": "Pm-3m", "property": "dilute substitutional solute", "of": {"solute": "Sc"}, "method": {"name": "r²SCAN supercell, relaxed in a fixed cell and corrected for its strain", "program": "dft", "known_error": "In pure non-magnetic metals, plain r²SCAN missed 22 measured heats of solution by 0.13 eV on average and up to 0.5, 32 changes of volume by 0.6 Å³ and up to 3.8, with transition metals' the worst, and 18 bindings with a vacancy by 0.07 eV and up to 0.2, and all three heats at saturation were 0.3 to 0.7 eV too high; no compound was checked."}, "notes": ["One atom of Sc took the place of one of Si or Ru in a supercell of 64 atoms that repeats every 10.1 Å, and the atoms were relaxed in the fixed cell. Each of two unlike sites was calculated.", "The remaining notes are on the crystal's structure and ground state.", "A real form can lie above another if it is made at high pressure or temperature. DFT can also misrank two forms, as r²SCAN puts rutile above anatase, and hcp Co above bcc."], "caution": "Some of these results are doubtful; see the notes after them.", "values": {"replaces": "Si", "heat_of_solution_from_its_element_eV": -2.4, "chemical_potential_of_the_replaced_atom_for_that_heat_from_its_element_eV": -1.3, "heat_of_solution_at_saturation_eV": -0.05, "change_of_volume_Å3_per_solute_atom": 5.4, "strongest_binding_with_a_neighbouring_vacancy_that_is_not_rare_at_that_chemical_potential_eV": null}, "structure": {"cell": {"a": 2.913}, "sites": [["Ru", "1a", 0, 0, 0], ["Si", "1b", 0.5, 0.5, 0.5]], "relaxed_in": "r²SCAN", "starting_structure": "a calculated one from the Materials Project"}, "ground_state": {"method": "r²SCAN", "program": "dft", "energy_above_hull_meV_per_atom": 10, "magnetic_order": "none"}, "notes_on_the_results": {"notes": ["With a lone vacancy of Si, a check fails. It seems to shift the Fermi level of so small a supercell, which can make its energy far too high. So any figure below for the binding energy is only as calculated, and doesn't count as a value.", "Its heat of solution on Si is −2.40 eV, counted from hcp Sc (space group P6_3/mmc, ferromagnetic in r²SCAN, unlike the real metal; the moments lower that metal by about 40 meV per Sc atom), so dissolving it gives off heat. That is for the growth of the host that favours the solute most, with a chemical potential, counted from the element at 0 K, of −1.30 eV for Si, in equilibrium with elemental Ru. The heat would be 1.48 eV on Ru, in the growth that favours each. So those differences needn't be site preferences. The Sc prefers the site of Si to that of Ru by 4.67 eV where the host is grown poorest in Si, and the site of Si to that of Ru by 3.11 eV where it is poorest in Ru. At saturation the heat on Si is −0.05 eV, with chemical potentials, counted from the elements at 0 K, of −1.84 eV for Sc and −0.79 eV for Si, in equilibrium with solid ScRu₅Si₄ from our own calculations. That heat depends on how stable solid ScRu₅Si₄ really is, for which only a predicted structure was used. With little or no cost even then, it may dissolve far beyond the dilute limit, or form a compound that isn't listed.", "With the Sc on Si, relaxing moves the nearest atoms: 8 Ru by 0.08 Å outwards; 6 Si by 0.01 Å inwards. The Sc stays on the site, and as nearest neighbours has 8 Ru at 2.61 Å and 6 Si at 2.90 Å. By the cell's stress and the host's bulk modulus, each atom of Sc would swell the crystal by 5.4 Å³, or 43% of a mean atom's volume. For the fixed cell's strain, 0.02 eV has been taken off its energy there. The Sc has next to no moment.", "On Ru the Sc would change the volume by +8.8 Å³, and has 8 Si at 2.63 Å and 6 Ru at 2.91 Å.", "Its binding energy with a vacancy of Si at 2.91 Å is −0.65 eV, so they repel. There the Sc, which is on Si, moves 0.07 Å towards the empty site. With other neighbours it is 0.22 eV for Ru at 2.52 Å. Each is counted from the solute and the vacancy in cells of their own, with every cell corrected for its strain. A lone vacancy takes −0.85 eV on Si and 2.07 eV on Ru, in the growth for which the heat of solution is given. A kind that takes over 0.3 eV more than the cheapest is rare, and its binding doesn't count.", "No site between the atoms was calculated. Each cell was relaxed again after the Sc, or a lone vacancy's neighbour, had been pushed 0.3 Å off its place, so that no symmetry could hold it. That gained no more than 0.02 eV. A lower form may still have been missed. Zero-point motion and the entropy of vibrations are left out.", "The remaining notes are on the crystal's structure and ground state.", "The crystal lies 10 meV per atom above another structure of this formula, one from the Materials Project in space group P2_13."]}, "run_times": {"this_property": ["Choice of a supercell: 3 s on 16 vCPUs (AMD EPYC).", "r²SCAN single point, 3 runs (2 atoms, 6,912 k-points): 5 to 6 s each on 4 vCPUs (AMD EPYC), summing to 16 s.", "r²SCAN single point, 14 runs: from 22 s (64 atoms, 3×3×3 k-mesh, spin-polarised) to 2.2 min (63 atoms, 6×6×6 k-mesh) on 16 vCPUs (AMD EPYC), summing to 12 min.", "r²SCAN relaxation in a fixed cell, 18 runs (3×3×3 k-mesh): from 16 s (64 atoms, 4 steps) to 1.8 min (63 atoms, 5 steps) on 16 vCPUs (AMD EPYC), summing to 15 min.", "Together these used 7.4 vCPU-hours.", "Its runs, timed or not, include those on the perfect crystal, but not any shared ones behind its elements' energies and its competing phases."]}}